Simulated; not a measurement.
{"formula": "Zr4Al", "space_group": "I4/m", "property": "optical response and colour of a metal", "method": {"name": "r²SCAN", "program": "dft", "known_error": "In our tests on 21 metals, its reflectance near 633 nm missed the measured one by 4 percentage points in the median, but by 19 to 28 in copper, TiN and AuAl₂, and in an earlier test by 38 in VN."}, "notes": ["The spectrum is that of independent particles, without local fields or spin–orbit coupling. The free electrons' damping isn't calculated, but taken as 0.1 eV. The transitions between bands are smeared by 0.1 eV, and their lifetimes, which would smooth peaks and dips, are left out.", "A reflectance is a flat surface's at normal incidence, and the colour is that of its mirror reflection in daylight. They and ε are means over polarisations. The film is free-standing and has that mean ε, and the sunlight is AM1.5G. The sphere is far smaller than the wavelength, and a value for a range is a mean over photon energy.", "The lowest plasmon is taken as the first energy at which ε₁ rises through zero with an ε₂ under 2, or under 5 if that zero is sharp. The strongest peak of energy loss can lie far higher. Over 8 eV ε₁ often grazes zero, so the plasmon can be many eV wide, and another zero could have counted. Its energy hasn't been tested against measurement."], "structure": {"cell": {"a": 7.079, "c": 4.327}, "sites": [["Zr", "8h", 0.1992, 0.3887, 0], ["Al", "2a", 0, 0, 0]], "relaxed_in": "r²SCAN", "starting_structure": "a calculated one from the Alexandria database"}, "values": {"unscreened_plasma_energy_of_free_electrons_eV": 3.46, "least_unscreened_plasma_energy_over_polarisations_eV": 3.31, "polarisation_of_plasmon_and_onset": "along c", "lowest_plasmon_eV": 15.87, "interband_onset_eV": null, "reflectance_percent": {"450 nm": 58, "550 nm": 59, "633 nm": 60, "650 nm": 60}, "permittivity_at_633_nm": {"ε1": -3.1, "ε2": 25}, "interband_ε2": {"0.5 eV": 77, "0.75 eV": 58, "1 eV": 48, "1.25 eV": 41, "1.5 eV": 30, "2 eV": 25, "3 eV": 15, "5 eV": 7.8}, "plasmonic_quality_−ε1/ε2_at_633_nm": 0.12, "colour_CIELAB": {"L*": 81, "a*": -1, "b*": 1, "C*": 1}, "sunlight_absorbed_by_an_opaque_piece_percent": 37, "daylight_through_a_10_nm_film_percent": 18, "width_of_hyperbolic_range_eV": 0.0, "absorption_of_a_small_sphere_in_water_um2_per_um3": {"400 to 700 nm": 14, "700 to 1350 nm": 4.2}, "mean_interband_ε2_from_800_to_2500_nm": 48}, "ground_state": {"method": "r²SCAN", "program": "dft", "energy_above_hull_meV_per_atom": 73, "magnetic_order": "none"}, "notes_on_the_results": {"notes": ["The free electrons' plasma energy is 3.46 eV (3.3 across c and 3.7 along c). The plasmon is given for light polarised along c, where the crystal conducts best. That polarisation's ε₁ first rises through zero at 0.71 eV, but with an ε₂ of 61 that is too damped to count as a plasmon. The lowest zero that is sharp, or has little loss, is the plasmon at 15.87 eV.", "For light polarised along c, the ε₂ of the transitions between bands is already over 1 at 0.3 eV, the lowest energy that is looked at, so no onset is given. A clear window, in which it stays under 1 just above the plasmon, is looked for only where the plasmon lies under 5 eV.", "At 633 nm, depending on the polarisation, it reflects 61% across c and 57% along c, a contrast of 3 points by the unrounded values.", "The absorption of a small sphere of it in water has no strong, clear peak between 0.5 and 5 eV, but rises to 69 μm² per μm³ by 5 eV. The sphere's plasmon needs ε₁ near −3.5 and a small ε₂.", "From 2.25 eV to 2.36 eV, ε₁ is negative for one polarisation and positive for another, and that is the widest of several such stretches. But to count as hyperbolic it has to be larger in size than ε₂ in both, and no such range is 0.05 eV wide. Within that stretch it comes nearest at 2.32 eV, where ε is −6.4 + 24i across c and 0.28 + 20i along c."]}, "run_times": {"this_property": ["r²SCAN single point with independent-particle optics (5 atoms, 648 k-points, 79 bands, k·p interpolation between the k-points): 55 s on 4 vCPUs (AMD EPYC)."]}}